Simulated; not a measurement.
{"material": "amorphous SiO₂/largely crystalline HfO₂ with an oxide layer of 75% P and 25% Li", "family": "dipole layers between amorphous silica and largely crystalline hafnia", "design": {"dopant": "Li", "codopant": "P", "share": 75}, "added_cations_1e14_per_cm2": {"Li": 1.81, "P": 5.44}, "method": "Learned potentials made this structure. NEP89 quenched the two films, and PET-MAD relaxed them, and then, with every mass set to 25 u, melted the middle of the stack at 5000 K, held it at 3200 K for 4.5 ps, cooled it to 1400 K in 9 ps and then to 100 K, and relaxed it. r²SCAN at 500 eV (PAW, Γ point, dipole correction) then relaxed it for up to 12 steps, towards 0.12 eV/Å. Atoms tagged 0 stayed where the potentials put them, and those tagged 2 moved as one body. The undoped stacks' and crystalline oxides' values were calculated beforehand in the DFT code, with the same PAW files. A threshold shift is the vacuum step of a blank, which is the same stack with a layer of HfO₂, less this stack's. In trials with P alone, no chain of bonds joined the silica to the hafnia in 3 of 16 cells. The shift of such a cell is that of two separate faces with the oxide between them, and not of a bonded gate stack.", "check_against_measurements": "This method missed its check: for six elements, differences between mean shifts were 0.32 V off, where 0.25 was allowed and predicting no change gives 0.44. That supports a large change's direction, and not its size. The other quantities are unchecked. No measured shift was compared for Li. No measured shift was compared for P.", "limits": "There is no silicon channel, gate metal or fixed charge, and the layer was put at the interface by hand. The potentials have no explicit long-range electrostatics. PET-MAD's energies favour large dipoles more than r²SCAN's do, so it probably exaggerates differences between layers. The slab's free faces can set its gap. The melt's height is fixed by an assumed volume for each oxide, which the added thickness mostly repeats.", "note": "This is one small glass. Its step scatters from glass to glass by 0.6 to 1.2 V, depending on the layer, so only the mean of many is a prediction. A state's shares are as the DFT code divides it among the atoms, and another division would give other shares.", "zero_of_the_shifts": "The blank only adds HfO₂ to HfO₂, which should shift nothing, yet its vacuum step lies 0.26 ± 0.05 V from that of the stack with no layer, for an unknown cause. So the zero of these shifts is unsure by about that much, and those from the blank were mostly more negative than the measured ones.", "threshold_shift_of_all_cells_V": {"mean": -0.681, "standard_error": 0.123, "cells": 127, "mean_from_the_stack_with_no_layer": -0.417}, "r2SCAN": {"vacuum_step_hafnia_less_silica_eV": -0.589, "slab_gap_eV": 3.637, "highest_filled_state_shares": {"Si": 0.0, "O": 0.96, "Hf": 0.03, "P": 0.01, "Li": 0.0}, "lowest_empty_state_shares": {"Si": 0.0, "O": 0.38, "Hf": 0.62, "P": 0.0, "Li": 0.0}, "threshold_shift_V": -1.012, "largest_force_left_eV_per_angstrom": 0.06, "dopants": {"Li": {"effective_coordination_number": 2.47, "oxygen_bond_angstrom": 1.895, "share_of_its_oxygens_on_Si": 0.0, "share_of_its_oxygens_on_Hf": 0.0}, "P": {"effective_coordination_number": 3.85, "oxygen_bond_angstrom": 1.538, "share_of_its_oxygens_on_Si": 0.25, "share_of_its_oxygens_on_Hf": 0.5}}, "Si_O_Si_bridges": 45, "oxygens_on_one_Si": 6, "O_O_bonds": 0}, "structure_from_the_learned_potentials": {"cell_angstrom": [10.5, 10.5, 30.0], "elements": "Si Si Si Si O Si O O O O O O O O Si O Si O O O O Si Si O Si O Si Si O Si O Si O O Si O O Si Si O Si O O O Si O Si O O O O O O O O Si O O O Si O O O O O O Si O O O Si O O O O Hf Hf Hf O O Hf O Hf O Hf O O Hf O O Hf Hf O O Hf Hf O O Hf Hf O O O O Hf O O Hf O Hf O O Hf O O O O O O O Hf O O O O Hf Hf O O O O O Hf Hf O O O O O O O O Hf Hf O O O P O P O O P Li Li P O O O O O O P O P O O O", "tags": "101101010100101010011001100100000010100100011100110111110010110101011110122222222111122111122121111111221112212121212212111211212211122212122222111111111111111111111111", "positions_angstrom": [[5.486, 1.114, 11.139], [0.029, 0.477, 6.426], [8.743, 4.049, 13.82], [1.346, 1.134, 10.079], [0.359, 4.674, 5.787], [9.481, 2.56, 11.157], [9.82, 3.483, 7.809], [9.283, 1.096, 11.822], [0.684, 6.24, 7.997], [6.872, 0.534, 11.732], [0.181, 1.954, 5.775], [3.672, 9.9, 8.078], [10.008, 7.536, 10.276], [10.15, 7.222, 5.798], [4.607, 3.858, 9.75], [7.643, 7.976, 5.876], [10.321, 6.202, 9.369], [6.54, 6.491, 7.674], [8.519, 3.264, 5.506], [4.988, 10.479, 10.127], [0.992, 8.678, 12.11], [5.299, 6.483, 8.686], [2.772, 0.63, 7.477], [6.441, 4.578, 16.193], [8.311, 10.362, 11.431], [7.267, 3.893, 7.728], [9.726, 9.904, 8.947], [2.142, 5.247, 11.281], [4.418, 3.445, 8.177], [9.18, 8.419, 6.302], [9.658, 9.838, 5.627], [4.358, 3.107, 6.607], [4.987, 6.878, 5.595], [2.139, 1.494, 8.705], [0.594, 5.647, 13.689], [1.559, 10.446, 6.635], [2.878, 8.775, 10.178], [0.732, 6.16, 6.367], [6.57, 6.749, 6.086], [5.209, 7.972, 9.336], [3.713, 6.039, 6.258], [9.44, 8.628, 7.922], [3.912, 6.239, 7.862], [5.388, 2.606, 10.481], [4.222, 9.251, 9.431], [2.771, 6.731, 11.671], [8.556, 4.02, 8.683], [9.779, 0.637, 7.871], [7.335, 4.94, 13.832], [10.115, 6.641, 12.815], [2.232, 6.563, 5.865], [0.453, 2.424, 10.487], [5.458, 5.262, 9.753], [8.849, 9.003, 12.16], [8.456, 3.074, 10.001], [10.066, 7.955, 11.868], [7.074, 5.351, 5.435], [8.817, 5.601, 9.006], [10.033, 4.711, 14.505], [9.993, 3.36, 6.198], [0.831, 5.35, 10.321], [7.905, 2.921, 14.748], [3.708, 4.437, 5.91], [0.53, 10.227, 9.857], [3.584, 1.677, 6.518], [1.532, 4.736, 12.704], [7.146, 3.866, 6.104], [3.238, 4.243, 10.597], [2.344, 0.875, 11.336], [8.396, 10.056, 9.844], [2.504, 8.34, 11.681], [5.812, 2.971, 5.873], [0.966, 2.89, 20.789], [0.717, 6.648, 24.512], [7.72, 6.648, 24.505], [4.22, 0.029, 23.034], [5.969, 2.694, 24.135], [7.72, 0.031, 23.036], [5.969, 4.164, 22.742], [9.472, 6.693, 22.549], [9.469, 2.693, 24.141], [9.022, 7.446, 15.749], [4.208, 9.296, 19.285], [5.924, 5.252, 18.726], [10.134, 7.011, 17.391], [5.971, 6.692, 22.549], [9.47, 4.165, 22.751], [7.699, 4.211, 18.858], [0.312, 5.217, 17.555], [4.25, 5.556, 20.984], [8.186, 9.418, 19.311], [7.72, 5.279, 23.032], [7.716, 3.841, 24.562], [9.55, 4.123, 19.821], [0.72, 5.281, 23.037], [1.117, 4.298, 19.107], [6.526, 7.465, 15.961], [6.207, 10.147, 19.183], [5.353, 6.268, 17.041], [2.236, 1.35, 20.462], [2.541, 1.061, 13.891], [0.369, 2.364, 18.249], [2.466, 1.445, 22.552], [2.468, 9.417, 22.751], [9.591, 2.039, 20.533], [0.589, 0.37, 20.855], [3.294, 0.658, 18.526], [0.718, 0.031, 23.038], [5.971, 1.442, 22.552], [5.849, 6.645, 20.358], [2.466, 6.696, 22.554], [8.506, 6.036, 18.442], [4.22, 5.28, 23.033], [7.551, 2.684, 20.256], [4.221, 6.646, 24.507], [7.985, 8.905, 17.403], [9.468, 9.416, 22.746], [4.22, 3.839, 24.56], [4.174, 0.429, 20.884], [5.97, 9.414, 22.745], [6.144, 1.241, 20.406], [7.923, 0.254, 20.948], [7.537, 5.385, 20.882], [0.719, 1.399, 24.512], [2.571, 5.621, 18.959], [9.241, 6.454, 20.351], [2.469, 2.693, 24.138], [9.897, 8.05, 19.186], [7.718, 9.09, 24.562], [0.716, 9.091, 24.563], [4.47, 8.11, 20.859], [5.15, 7.662, 18.466], [2.647, 6.85, 20.432], [2.468, 7.944, 24.139], [4.22, 9.088, 24.561], [0.72, 3.842, 24.565], [0.736, 5.841, 20.775], [7.72, 1.399, 24.511], [9.147, 0.817, 18.79], [4.219, 1.397, 24.506], [2.47, 4.166, 22.748], [9.469, 1.444, 22.555], [5.97, 7.942, 24.135], [9.468, 7.943, 24.135], [4.518, 1.137, 12.448], [2.406, 8.571, 19.455], [3.352, 9.45, 12.571], [3.111, 0.502, 12.663], [5.362, 3.262, 14.303], [6.578, 3.91, 14.826], [7.682, 9.51, 14.976], [1.461, 7.662, 16.801], [3.844, 2.114, 18.18], [3.742, 2.306, 14.921], [8.354, 0.732, 15.124], [9.599, 1.785, 17.579], [3.776, 2.499, 16.762], [7.61, 7.889, 20.446], [3.515, 6.224, 16.281], [5.246, 2.256, 18.836], [2.871, 2.917, 19.135], [9.735, 1.069, 16.295], [7.781, 8.383, 15.939], [8.487, 2.876, 17.54], [2.473, 7.262, 15.706], [9.245, 3.591, 12.371], [1.56, 6.379, 14.722], [3.138, 8.37, 15.02]]}, "structure_after_r2SCAN": {"cell_angstrom": [10.5, 10.5, 30.0], "elements": "Si Si Si Si O Si O O O O O O O O Si O Si O O O O Si Si O Si O Si Si O Si O Si O O Si O O Si Si O Si O O O Si O Si O O O O O O O O Si O O O Si O O O O O O Si O O O Si O O O O Hf Hf Hf O O Hf O Hf O Hf O O Hf O O Hf Hf O O Hf Hf O O Hf Hf O O O O Hf O O Hf O Hf O O Hf O O O O O O O Hf O O O O Hf Hf O O O O O Hf Hf O O O O O O O O Hf Hf O O O P O P O O P Li Li P O O O O O O P O P O O O", "tags": "101101010100101010011001100100000010100100011100110111110010110101011110122222222111122111122121111111221112212121212212111211212211122212122222111111111111111111111111", "positions_angstrom": [[5.461, 1.092, 11.149], [0.029, 0.477, 6.426], [8.659, 4.035, 13.803], [1.347, 1.125, 10.082], [0.359, 4.674, 5.787], [9.47, 2.54, 11.158], [9.82, 3.483, 7.809], [9.276, 1.068, 11.801], [0.684, 6.24, 7.997], [6.859, 0.518, 11.721], [0.181, 1.954, 5.775], [3.672, 9.9, 8.078], [10.022, 7.536, 10.259], [10.15, 7.222, 5.798], [4.594, 3.85, 9.755], [7.643, 7.976, 5.876], [10.321, 6.194, 9.368], [6.54, 6.491, 7.674], [8.519, 3.264, 5.506], [4.95, 10.455, 10.148], [0.975, 8.652, 12.108], [5.299, 6.483, 8.686], [2.772, 0.63, 7.477], [6.26, 4.605, 16.079], [8.296, 10.341, 11.421], [7.267, 3.893, 7.728], [9.726, 9.904, 8.947], [2.107, 5.204, 11.28], [4.418, 3.445, 8.177], [9.18, 8.419, 6.302], [9.658, 9.838, 5.627], [4.358, 3.107, 6.607], [4.987, 6.878, 5.595], [2.139, 1.494, 8.705], [0.532, 5.596, 13.664], [1.559, 10.446, 6.635], [2.853, 8.719, 10.157], [0.732, 6.16, 6.367], [6.57, 6.749, 6.086], [5.207, 7.971, 9.33], [3.713, 6.039, 6.258], [9.44, 8.628, 7.922], [3.912, 6.239, 7.862], [5.355, 2.585, 10.489], [4.198, 9.232, 9.434], [2.734, 6.686, 11.67], [8.556, 4.02, 8.683], [9.779, 0.637, 7.871], [7.258, 4.934, 13.75], [10.077, 6.597, 12.769], [2.232, 6.563, 5.865], [0.453, 2.41, 10.502], [5.448, 5.254, 9.75], [8.83, 8.978, 12.142], [8.46, 3.059, 9.987], [10.051, 7.931, 11.858], [7.074, 5.351, 5.435], [8.817, 5.601, 9.006], [9.96, 4.681, 14.485], [9.993, 3.36, 6.198], [0.807, 5.311, 10.306], [7.796, 2.937, 14.733], [3.708, 4.437, 5.91], [0.53, 10.22, 9.85], [3.584, 1.677, 6.518], [1.473, 4.675, 12.682], [7.146, 3.866, 6.104], [3.215, 4.22, 10.584], [2.356, 0.832, 11.32], [8.39, 10.049, 9.832], [2.481, 8.295, 11.671], [5.812, 2.971, 5.873], [0.868, 2.842, 20.774], [0.616, 6.596, 24.518], [7.619, 6.596, 24.511], [4.119, -0.023, 23.041], [5.868, 2.641, 24.141], [7.618, -0.021, 23.042], [5.868, 4.112, 22.748], [9.37, 6.64, 22.556], [9.367, 2.641, 24.148], [8.834, 7.302, 15.653], [4.114, 9.236, 19.3], [5.803, 5.193, 18.717], [9.908, 7.023, 17.388], [5.87, 6.64, 22.555], [9.369, 4.112, 22.757], [7.564, 4.162, 18.923], [0.174, 5.266, 17.607], [4.154, 5.503, 20.987], [8.089, 9.36, 19.326], [7.619, 5.227, 23.038], [7.614, 3.789, 24.568], [9.439, 4.091, 19.84], [0.619, 5.229, 23.044], [0.997, 4.27, 19.089], [6.356, 7.454, 16.003], [6.131, 10.101, 19.158], [5.199, 6.221, 17.064], [2.137, 1.306, 20.462], [2.503, 0.974, 13.881], [0.22, 2.371, 18.21], [2.365, 1.392, 22.558], [2.367, 9.365, 22.757], [9.491, 1.999, 20.554], [0.495, 0.326, 20.839], [3.221, 0.602, 18.518], [0.616, -0.021, 23.044], [5.87, 1.389, 22.558], [5.745, 6.595, 20.371], [2.364, 6.643, 22.56], [8.361, 5.991, 18.462], [4.118, 5.228, 23.04], [7.456, 2.621, 20.306], [4.12, 6.594, 24.514], [8.014, 8.747, 17.388], [9.367, 9.363, 22.752], [4.119, 3.786, 24.566], [4.085, 0.369, 20.887], [5.869, 9.361, 22.751], [6.046, 1.174, 20.413], [7.828, 0.183, 20.95], [7.421, 5.33, 20.887], [0.618, 1.346, 24.519], [2.496, 5.558, 18.96], [9.146, 6.399, 20.359], [2.368, 2.641, 24.144], [9.796, 7.997, 19.233], [7.617, 9.038, 24.569], [0.615, 9.039, 24.569], [4.369, 8.069, 20.874], [5.073, 7.614, 18.488], [2.541, 6.79, 20.43], [2.367, 7.891, 24.145], [4.119, 9.036, 24.568], [0.618, 3.789, 24.571], [0.646, 5.788, 20.771], [7.618, 1.346, 24.518], [9.034, 0.78, 18.792], [4.117, 1.344, 24.513], [2.368, 4.114, 22.755], [9.368, 1.392, 22.562], [5.869, 7.89, 24.141], [9.367, 7.89, 24.142], [4.506, 1.084, 12.466], [2.318, 8.504, 19.423], [3.36, 9.396, 12.537], [3.1, 0.44, 12.658], [5.276, 3.254, 14.169], [6.462, 3.922, 14.736], [7.558, 9.448, 14.993], [1.212, 7.669, 16.705], [3.759, 2.056, 18.181], [3.722, 2.229, 14.91], [8.211, 0.674, 15.151], [9.447, 1.765, 17.585], [3.766, 2.421, 16.754], [7.505, 7.84, 20.452], [3.363, 6.326, 16.313], [5.137, 2.224, 18.885], [2.743, 2.852, 19.083], [9.575, 1.051, 16.299], [7.658, 8.289, 15.918], [8.31, 2.832, 17.575], [2.298, 7.298, 15.682], [9.187, 3.555, 12.369], [1.519, 6.33, 14.665], [2.922, 8.418, 14.977]]}, "run_times": ["melt and quench of 2 cells with the learned potential PET-MAD, 64 runs (168 atoms): 2,181 to 4,657 s each on 4 vCPUs (AMD EPYC, Intel Xeon).", "r²SCAN relaxation, 128 runs (168 atoms): 106 to 568 s each on 16 vCPUs (AMD EPYC, Intel Xeon).", "HSE06 single point, 4 runs (168 atoms): 390 to 736 s each on 16 vCPUs (AMD EPYC, Intel Xeon)."]}